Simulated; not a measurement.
{"formula": "La2YIr9", "space_group": "R-3m", "property": "Bader charges", "method": {"name": "r²SCAN, with Bader's analysis of the density", "program": "our DFT code", "known_error": "In our tests on over 100 crystals, our DFT code's and VASP's mean charges of an element differed by 0.01 e in the median, and by about 0.3 e at most, in perchlorates, where our DFT code's match a calculation with all the electrons."}, "notes": ["Sites are numbered by element in the order of the structure's list, and are given only where an element's atoms differ by 0.05 e or more.", "A Bader charge is not an oxidation state: in a salt it's usually smaller, and in an alloy it also counts how the atoms share the space.", "Our own script averages the atoms' charges, and gives any maximum of the density on a bond between two like atoms of a non-metal or metalloid to those atoms.", "Electrons between the atoms, as in an electride, count as an atom's unless the density has a maximum there.", "The values leave out spin–orbit coupling."], "structure": {"cell": {"a": 5.329, "c": 26.696}, "sites": [["La", "6c", 0, 0, 0.1394], ["Y", "3a", 0, 0, 0], ["Ir", "3b", 0, 0, 0.5], ["Ir", "6c", 0, 0, 0.3317], ["Ir", "18h", 0.1646, 0.8354, 0.4127]], "relaxed_in": "r²SCAN", "starting_structure": "a calculated one from the Alexandria database"}, "values": {"mean_charges_e": {"La": 1.52, "Y": 1.88, "Ir": -0.55}, "charges_of_unlike_sites_e": {"Ir1": -0.78, "Ir2": -0.39, "Ir3": -0.56}, "mean_basin_volumes_Å3": {"La": 18.9, "Y": 14.5, "Ir": 18.5}}, "ground_state": {"method": "r²SCAN", "program": "our DFT code", "energy_above_hull_meV_per_atom": 36, "magnetic_order": "none"}, "run_times": {"this_property": ["Our DFT code, r²SCAN single point with Bader charges (12 atoms, 500 k-points): 42 s on 4 vCPUs (AMD EPYC)."]}}